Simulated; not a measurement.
{"formula": "RuOF2", "space_group": "Immm", "property": "a calculation that gave no result", "of": {"calculation": "a fit to the energies of spin orders", "settings": {"transition": "Néel"}}, "method": {"name": "a fit to the energies of spin orders, for the crystal as relaxed in r²SCAN+rVV10", "program": "The DFT code for the ground state"}, "notes": ["The remaining notes are on the crystal's structure and ground state.", "Without a U, the gap in r²SCAN+rVV10 of a compound with moments on an open d shell can be several times too narrow.", "r²SCAN+rVV10 can choose the wrong magnetic order, or give one to a crystal that really has none."], "caution": "The crystal's structure or ground state is in some doubt; see the notes after the results.", "structure": {"cell": {"a": 3.139, "b": 3.636, "c": 8.354}, "sites": [["Ru", "2a", 0, 0, 0], ["O", "2d", 0.5, 0, 0.5], ["F", "4j", 0.5, 0, 0.1519]], "relaxed_in": "r²SCAN+rVV10", "starting_structure": "a calculated one from the Open Quantum Materials Database"}, "ground_state": {"method": "r²SCAN+rVV10", "program": "dft", "energy_above_hull_meV_per_atom": 32, "magnetic_order": "antiferromagnetic"}, "notes_on_the_results": {"notes": ["The calculation in r²SCAN+rVV10 gave no ordering temperature. The couplings were to be fitted to the energies of collinear orders. 20 runs were made, in cells of up to 16 atoms, of which 18 are left out, for moments that changed their sizes or directions. The k-meshes have 192 to 240 points. That leaves too few to fix the couplings, so there are no values. Spins that turn over or change size with their order don't follow a Heisenberg model.", "The remaining notes are on the crystal's structure and ground state.", "The ground state leaves out spin–orbit coupling, which is strong on Ru, and can change or remove the moments, and with them the order and any gap."]}, "run_times": {"this_calculation": ["r²SCAN+rVV10 single point, 14 runs (8 atoms, spin-polarised): from 9 s (192 k-points) to 30 s (240 k-points) on 4 vCPUs, summing to 3.3 min.", "r²SCAN+rVV10 single point, 24 runs (16 atoms, spin-polarised): from 4 s to 13 s (both of those: 108 k-points) on 16 vCPUs (AMD EPYC), summing to 3.2 min.", "Together these used 64 vCPU-minutes."]}}